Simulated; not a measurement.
{"formula": "YAgZnF6", "space_group": "P-31c", "property": "band gap under pressure", "method": {"name": "r²SCAN, from cells of slightly less and more volume with the shape and atoms relaxed, at 0 K", "program": "dft", "known_error": "In our tests of r²SCAN on nine mostly stiff crystals without moments, the gap's dE/d ln V was on average 1.0 eV from the measured one and its dE/dP 7 meV per GPa, though a soft crystal's error per GPa can be many times that."}, "notes": ["The remaining notes are on the crystal's structure and ground state.", "r²SCAN puts Cu's and Ag's filled d levels too high, so such a compound's gap is typically 1 to 2 eV too narrow, and can close."], "structure": {"cell": {"a": 5.696, "c": 9.61}, "sites": [["Ag", "2b", 0, 0, 0], ["Y", "2c", "1/3", "2/3", 0.25], ["Zn", "2d", "2/3", "1/3", 0.25], ["F", "12i", 0.0195, 0.3768, 0.637]], "relaxed_in": "r²SCAN", "starting_structure": "a calculated one from the Alexandria database"}, "values": {"gap_slope_with_pressure_meV_per_GPa": -55.8, "gap_slope_with_log_volume_eV": 2.08, "least_direct_gap_slope_with_log_volume_eV": 2.08, "hydrostatic_bulk_modulus_GPa": 37.3}, "ground_state": {"method": "r²SCAN", "program": "dft", "energy_above_hull_meV_per_atom": 118, "band_gap_eV": 3.03, "magnetic_order": "none"}, "notes_on_the_results": {"notes": ["With 2% less and more volume (steps of 0.02 in ln V), and the shape and atoms relaxed, the pressure changes by +0.78 and −0.71 GPa, which is a bulk modulus of 37.3 GPa. Each 1% of volume changes a by 0.00% and c by 1.00%.", "The r²SCAN gap changes by −39 meV when squeezed and by +44 meV when stretched, so dE/d ln V is 2.08 eV and dE/dP is −55.8 meV per GPa.", "The gap stays direct, so the least direct gap has nearly the same slope."]}, "run_times": {"this_property": ["r²SCAN relaxation in a fixed cell, 5 runs (18 atoms, 196 k-points): from 7 s (1 step) to 13 s (4 steps) on 16 vCPUs (AMD EPYC), summing to 51 s.", "r²SCAN single point with band energies, 3 runs (18 atoms, 48 k-points, bands at 30 k-points): 17 to 18 s each on 4 vCPUs (AMD EPYC), summing to 52 s.", "Together these used 17 vCPU-minutes."]}}